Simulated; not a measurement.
{"fragment": "SiHBr", "formula": "SiHBr", "face": "C54-TiSi₂(111)", "about": "Part of a network of reactions for the thermal atomic layer deposition of TiSi2 on itself. The slab was cut from the crystal at rev-vdW-DF2's lattice (a = 4.805, b = 8.267, c = 8.541 Å), and is 6.9 Å thick, with its lowest 42% of atoms held and Si outermost. In rev-vdW-DF2 it had the lowest surface energy of 26 endings of 9 low-index faces that aren't polar, each in its smallest cell, at chemical potentials midway between those of the film's equilibria with its two neighbouring solids. In rev-vdW-DF2's tests of this slab with Cl, CO and an adatom, a finer k-mesh than the energies' moved an energy of adsorption by up to 0.01 eV (1.1%), a wider cell (where the site was the same) by 0.006 eV (0.5%), and more held layers by 0.04 eV (3.5%), where the percentages are of those energies' mean size. The film is taken to be this form of the crystal, though it may grow in another, or be amorphous.", "method": "Plane-wave PAW DFT. rev-vdW-DF2 made the structures and vibrations, from starts that learned potentials proposed, and r²SCAN+rVV10, optB88-vdW and RPBE are single points on those structures. optB88-vdW is close kin to rev-vdW-DF2, so their agreement shows little, and RPBE has no dispersion, so it binds large fragments too weakly. A star marks what is adsorbed. Each fragment is alone in its cell on a clean face, where a film that grows is crowded and rough. Energies are electronic, with no zero-point energy unless they say so. The slab is Ti24Si48, with its lowest 30 atoms held, in a cell of 1.36 nm² by 22.5 Å, with a dipole correction. Its k-mesh is 2×2 shifted for structures and 3×3 for energies, which are extrapolated from a Gaussian smearing of 0.2 eV. Each energy had a search for lower electronic states. rev-vdW-DF2's also tested for a magnet, and the other methods have spin only where it found one. Free molecules and solids were relaxed in rev-vdW-DF2 too, in cells and meshes of their own, and each method has one cutoff for them and the slab. Atoms count as bonded within 1.22 times the sum of their covalent radii plus 0.1 Å, and hollows of different stacking aren't told apart. Wavenumbers are with the slab held still, so by the reduced mass the stretch of a bond to one of its atoms is too low, by up to about half where that atom is much the lighter.", "search": "The learned potential PET-MAD relaxed 40 starts, which were made by docking it at random sites. It then tried 16 changes to the lowest. Another learned potential relaxed 48 more starts. DFT relaxed 5 of the proposed structures.", "known_errors": ["Against 9 binding energies of H, O and small molecules on Ru, Rh and Ir, derived from measurements, the mean absolute error was 0.33 eV (29% of the mean size) in rev-vdW-DF2, 0.49 (43%) in r²SCAN+rVV10, 0.33 (29%) in optB88-vdW and 0.29 (25%) in RPBE. In rev-vdW-DF2, all of them were too strong. RPBE's error is mostly that of NH₃ and two alkanes, which it binds too weakly or not at all. In rev-vdW-DF2, 7 differences between them of over 0.2 eV (0.61 on average) were 25% off, and 100% had the right sign. So rev-vdW-DF2 missed our pass mark (0.2 eV and 25%, with differences under 50% off and 85% right in sign). Trends between faces are barely tested. No measured case had a halogen, a precursor or a large ligand, or was on Mo or a compound.", "A random 75 early fragments were searched again, about three times as hard and from another seed. In rev-vdW-DF2 that found a state over 0.1 eV lower (3% of a mean formation energy) in 6 of them, by at most 0.8 eV. The larger ones among them had had about 50 to 65 starts on PET-MAD, where later ones have 112."], "first_starts_that_became_something_else_on_PET-MAD": {"SiH* + Br*": 5}, "formation_energy_eV": {"reaction": "SiH4(g) + HBr(g) → SiHBr* + 2 H2(g)", "rev-vdW-DF2": -1.38, "r²SCAN+rVV10": -1.39, "optB88-vdW": -1.33, "RPBE": -0.84, "range": "0.55 eV, 45% of their mean size (0.06 eV without RPBE)", "signs": "agree"}, "in_rev-vdW-DF2": {"bonded": "Si to 2 Si and 1 Ti", "bonds_to_the_slab_Å": {"Si1–Ti(s)": [2.53], "Si1–Si(s)": [2.53, 2.53]}, "own_bonds_Å": {"Si1–H2": 1.5, "Si1–Br3": 2.27}, "bader_charge_e": -0.2, "bader_charges_e": {"Si1": 1.05, "H2": -0.61, "Br3": -0.64}, "work_function_eV": {"clean": 4.68, "with_it": 4.86}, "d_band_centre_of_the_bonded_atoms_when_clean_eV": 1.13, "largest_move_of_a_slab_atom_Å": 0.05, "wavenumbers_cm-1": "18 33 85 208 227 403 462 744 2102", "poses_and_their_eV_above_it_on_the_structures_mesh": [["Si to 2 Si and 1 Ti", 0.0], ["Si to 2 Si and 1 Ti", 0.07], ["Si to 1 Si and 1 Ti", 0.2], ["Si to 2 Si and 2 Ti", 0.52]], "structure_Å": "Si1 0.00 0.00 1.28; H2 0.04 -1.38 1.87; Br3 0.36 1.30 3.11; Ti(s) -0.38 1.03 -1.00; Si(s) 1.56 -0.51 -0.65; Si(s) -2.08 -0.66 0.00"}, "run_times": ["a search for a fragment's poses with the learned potential PET-MAD (75 atoms): 84 s on 16 vCPUs (AMD EPYC).", "relaxations with a learned potential, and not DFT (75 atoms): 6 s on one shared H100.", "rev-vdW-DF2 relaxation of a slab, 6 runs (72 to 75 atoms): 25 to 105 s each on 16 vCPUs (AMD EPYC).", "rev-vdW-DF2 single point on a slab, with a search for lower electronic states, 3 runs (72 to 75 atoms): 15 to 259 s each on 16 vCPUs (AMD EPYC).", "r²SCAN+rVV10 single point on a slab, with a search for lower electronic states, 2 runs (72 to 75 atoms): 68 to 94 s each on 16 vCPUs (AMD EPYC).", "optB88-vdW single point on a slab, with a search for lower electronic states, 2 runs (72 to 75 atoms): 23 to 45 s each on 16 vCPUs (AMD EPYC).", "RPBE single point on a slab, with a search for lower electronic states, 2 runs (72 to 75 atoms): 31 to 40 s each on 16 vCPUs (AMD EPYC).", "rev-vdW-DF2 force constants of an adsorbate by finite differences in the DFT code (75 atoms): 201 s on 16 vCPUs (AMD EPYC)."]}